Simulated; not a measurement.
{"formula": "Y6Ge3TeS2", "space_group": "C2/m", "property": "electric field gradients and quadrupole couplings", "method": {"name": "r²SCAN+rVV10", "program": "dft", "known_error": "In our tests on 74 crystals, 83 quadrupole couplings of various elements lay typically 10% from the measured ones, and within 25% four times in five, though small ones can be far off."}, "notes": ["The gradients are for atoms at rest. Vzz is the tensor's principal value of largest size. A coupling is the size of eQVzz/h, for the isotope's tabulated quadrupole moment Q (Stone, IAEA, INDC(NDS)-0833, 2021). A site's number counts its element's sites in the structure's order.", "Spin–orbit coupling is left out, which can move the gradients at and beside Te. In our tests it moved some heavy elements' by next to nothing, and Bi's in Bi₂Se₃ by over half."], "caution": "Some of these results are doubtful; see the notes after them.", "values": {"sites": {"Y1": {"Vzz_1e21_V_per_m2": 0.85, "asymmetry": 0.53}, "Y2": {"Vzz_1e21_V_per_m2": -2.19, "asymmetry": 0.33}, "Y3": {"Vzz_1e21_V_per_m2": 2.18, "asymmetry": 0.22}, "Ge1": {"Vzz_1e21_V_per_m2": 1.86, "asymmetry": 0.42, "isotope": "73Ge", "quadrupole_coupling_size_MHz": 8.8, "highest_NQR_line_MHz": 1.45}, "Ge2": {"Vzz_1e21_V_per_m2": -1.2, "asymmetry": 0.73, "isotope": "73Ge", "quadrupole_coupling_size_MHz": 5.71, "highest_NQR_line_MHz": 0.909}, "Te": {"Vzz_1e21_V_per_m2": -4.76, "asymmetry": 0.81}, "S": {"Vzz_1e21_V_per_m2": -1.23, "asymmetry": 0.62, "Vzz_axis": "at 52° to its shortest bond (to Y)", "isotope": "33S", "quadrupole_coupling_size_MHz": 2.06, "highest_NQR_line_MHz": 1.09}}}, "structure": {"cell": {"a": 17.967, "b": 4.108, "c": 8.281, "beta": 103.54}, "sites": [["Y", "4i", 0.1663, 0, 0.0866], ["Y", "4i", 0.1749, 0, 0.5841], ["Y", "4i", 0.4992, 0, 0.2303], ["Ge", "2a", 0, 0, 0], ["Ge", "4i", 0.3355, 0, 0.6692], ["Te", "2c", 0, 0, 0.5], ["S", "4i", 0.3313, 0, 0.1637]], "relaxed_in": "r²SCAN+rVV10", "starting_structure": "a calculated one from the Alexandria database"}, "ground_state": {"method": "r²SCAN+rVV10", "program": "dft", "energy_above_hull_meV_per_atom": 54, "magnetic_order": "none"}, "notes_on_the_results": {"notes": ["By Löwdin's projections, S's p orbital along the axis of Vzz holds 1.61 electrons, and the two across it 1.60 each on average. These counts move charge from anions to cations, so they compare only between sites with like neighbours, and to about 0.03 electron. In our tests an imbalance of under 0.2 electron followed the gradient poorly.", "At Y1, Y2, Y3, Ge1, Ge2 and Te, a coarser mesh of k-points may change the gradient by up to a quarter, or by 0.04 × 10²¹ V/m² where it is small.", "Where the asymmetry is near 1, Vzz's sign and axis say little."]}, "run_times": {"this_property": ["r²SCAN+rVV10 single point with electric field gradients, 2 runs (12 atoms): 17 s (288 k-points) and 36 s (756 k-points) on 16 vCPUs (AMD EPYC).", "r²SCAN+rVV10 single point (12 atoms, 288 k-points): 24 s on 16 vCPUs (AMD EPYC).", "Together these used 21 vCPU-minutes."]}}